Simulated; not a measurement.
{"formula": "Pd6GaBi", "space_group": "P4/mmm", "property": "band gap", "method": {"name": "HSE06, without phonons or spin–orbit coupling, but for the values that name the coupling", "program": "dft", "known_error": "In our tests HSE06 closed several narrow gaps, of up to 0.3 eV, and an optical one of 0.75 eV. A zero can also be false where the real crystal has a lower symmetry."}, "values": {"band_gap_eV": 0.0, "band_gap_with_spin_orbit_eV": 0.0}, "structure": {"cell": {"a": 4.01, "c": 7.911}, "sites": [["Pd", "1a", 0, 0, 0], ["Pd", "1b", 0, 0, 0.5], ["Pd", "4i", 0, 0.5, 0.2343], ["Ga", "1c", 0.5, 0.5, 0], ["Bi", "1d", 0.5, 0.5, 0.5]], "relaxed_in": "r²SCAN", "starting_structure": "a calculated one from the Alexandria database"}, "ground_state": {"method": "r²SCAN", "program": "dft", "energy_above_hull_meV_per_atom": 7, "band_gap_eV": 0.0, "band_gap_with_spin_orbit_eV": 0.0, "magnetic_order": "none"}, "notes_on_the_results": {"notes": ["When HSE06 is made self-consistent with spin–orbit coupling, any gap is still under 0.05 eV."]}, "run_times": {"this_property": ["HSE06 single point with band energies (8 atoms, 128 k-points, bands at 8 k-points): 19 s on 16 vCPUs (AMD EPYC).", "HSE06+SOC single point with band energies (8 atoms, 128 k-points, bands at 2 k-points): 85 s on 32 vCPUs (AMD EPYC).", "Together these used 50 vCPU-minutes."]}}